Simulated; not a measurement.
{"formula": "Zr2Ta3Fe", "space_group": "P6_3/mmc", "property": "Bader charges", "method": {"name": "r²SCAN, with Bader's analysis of the density", "program": "our DFT code", "known_error": "In our tests on over 100 crystals, our DFT code's and VASP's mean charges of an element differed by 0.01 e in the median, and by about 0.3 e at most, in perchlorates, where our DFT code's match a calculation with all the electrons."}, "notes": ["A Bader charge is not an oxidation state: in a salt it's usually smaller, and in an alloy it also counts how the atoms share the space.", "Our own script averages the atoms' charges, and gives any maximum of the density on a bond between two like atoms of a non-metal or metalloid to those atoms.", "Electrons between the atoms, as in an electride, count as an atom's unless the density has a maximum there.", "The values leave out spin–orbit coupling.", "The remaining notes are on the crystal's structure and ground state.", "r²SCAN puts the magnetic metals Cr, Fe and Co too low in energy beside many of their compounds, so one that has been made can seem unstable, most of all where that element is among its competing phases.", "r²SCAN can give a metal moments that are too large, or that the real one lacks, and can choose the wrong order."], "structure": {"cell": {"a": 5.623, "c": 8.221}, "sites": [["Zr", "4f", "1/3", "2/3", 0.0622], ["Ta", "6h", 0.8339, 0.6678, 0.25], ["Fe", "2a", 0, 0, 0]], "relaxed_in": "r²SCAN", "starting_structure": "a calculated one from the Alexandria database"}, "values": {"mean_charges_e": {"Zr": 1.2, "Ta": -0.38, "Fe": -1.26}, "mean_basin_volumes_Å3": {"Zr": 15.9, "Ta": 20.8, "Fe": 18.2}}, "ground_state": {"method": "r²SCAN", "program": "our DFT code", "energy_above_hull_meV_per_atom": 23, "magnetic_order": "ferrimagnetic"}, "run_times": {"this_property": ["Our DFT code, r²SCAN single point with Bader charges (12 atoms, 864 k-points, spin-polarised): 53 s on 16 vCPUs (AMD EPYC)."]}}